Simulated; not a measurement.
{"formula": "Ag2CdGeTe2Se2", "space_group": "C2", "property": "point defect", "of": {"defect": "Te vacancy"}, "method": {"name": "HSE06 supercell at one k-point, with the atoms held where r²SCAN+rVV10 left them after a search in PBEsol, and corrected for its size", "program": "VASP 6.6.1, with our DFT code for the band gap and the permittivities, and pydefect 0.10.1 for the correction", "known_error": "Seven anion vacancies' levels were 0.5 eV from measured ones on average."}, "notes": ["Charges from +2 to 0 were calculated, in a supercell of 48 atoms whose images lie 11.5 Å apart. There, at one mean-value k-point, away from Γ, VASP relaxed seven defect structures with PBEsol, and then, with r²SCAN+rVV10, the best at each charge that the defect held. A relaxation stops, often at its first step in the second functional, once it is predicted to gain under 4 meV more in the first or 8 meV in the second, and that gain is counted. One that runs out of steps may have up to 50 meV left. The size correction (after Kumagai and Oba) uses a static permittivity of 11.1 to 12.1 by axis, from our DFT code's perturbation theory with r²SCAN. That functional gives this crystal a direct gap of only 0.35 eV, so the permittivity is a rough one, from a coarse k-mesh that avoids the points of high symmetry.", "The remaining notes are on the crystal's structure and ground state.", "The ground state's two gaps alone don't show whether spin–orbit coupling has inverted the bands.", "r²SCAN+rVV10 puts Cu's and Ag's filled d levels too high, so such a compound's gap is typically 0.6 to 1.1 eV too narrow, and can close.", "With spin–orbit coupling a gap in r²SCAN+rVV10 is usually too narrow, unless the bands are inverted, so it needn't be nearer the real one than the gap without."], "caution": "Some of these results are doubtful; see the notes after them.", "structure": {"cell": {"a": 13.625, "b": 6.096, "c": 6.067, "beta": 115.02}, "sites": [["Ag", "4c", 0.2481, 0, 0.2837], ["Cd", "2a", 0, 0.5347, 0], ["Ge", "2b", 0, 0.0522, 0.5], ["Te", "4c", 0.1307, 0.7986, 0.8459], ["Se", "4c", 0.114, 0.2608, 0.3693]], "relaxed_in": "r²SCAN+rVV10", "starting_structure": "a calculated one from the Open Quantum Materials Database"}, "values": {"host_band_gap_eV": 0.8, "stable_charges": [0], "further_charges_may_be_stable": true, "transition_levels": []}, "ground_state": {"method": "r²SCAN+rVV10", "program": "our DFT code", "energy_above_hull_meV_per_atom": 34, "magnetic_order": "none"}, "notes_on_the_results": {"notes": ["VASP then ran HSE06 on one of the defect's structures and on the perfect cell, with the atoms held. Those are the states that were stable in r²SCAN or might become so, and the hybrid hasn't tested any other charge. The valence-band top is the perfect cell's highest level, moved by r²SCAN's step from its k-point to the true top, and the gap of 0.8 eV is HSE06's by our DFT code. These values leave out spin–orbit coupling, which narrows the ground state's gap by 0.11 eV.", "The defect is neutral at every Fermi level, with no level found in the gap. No positive state was found to be stable in the gap. No negative state was found to be stable in the gap.", "Counting from the valence-band top, the study from r²SCAN+rVV10's energies, in the same gap, has no level in the gap.", "At a charge of 0, its nearest Ge (at first 2.61 Å away) moves about 0.55 Å inwards, its 2 nearest Ag (at first 2.74 to 2.79 Å away) move by 0.4 to 0.8 Å outwards, and its nearest Cd (at first 2.84 Å away) moves about 0.8 Å outwards.", "No run was made at a negative charge, since the search stops where PBEsol shows no level of the defect's own for more electrons, so such a state isn't ruled out."]}, "run_times": {"this_property": ["Our DFT code, r²SCAN single point, 2 runs (8 atoms): 8 s (48 k-points) and 28 s (180 k-points) on 4 vCPUs (Intel Xeon 6975P-C).", "Our DFT code, r²SCAN single point with band energies, 2 runs (8 atoms, 96 k-points): 15 s (bands at 5 k-points) and 68 s (bands at 185 k-points) on 4 vCPUs (Intel Xeon 6975P-C).", "Our DFT code, HSE06 single point with band energies (8 atoms, 75 k-points, bands at 2 k-points): 2.5 min on 16 vCPUs (AMD EPYC).", "Our DFT code, HSE06 single point (8 atoms, 75 k-points): 2.0 min on 16 vCPUs (AMD EPYC).", "Our DFT code, r²SCAN single point with band energies (8 atoms, 75 k-points, bands at 4 k-points): 16 s on 4 vCPUs (AMD EPYC).", "Our DFT code, r²SCAN DFPT permittivity and Born charges with their ground state (8 atoms, 32 k-points): 2.2 min on 16 vCPUs (AMD EPYC).", "Our DFT code, r²SCAN DFPT Γ-point phonons with their ground state (8 atoms, 32 k-points): 26 s on 16 vCPUs (AMD EPYC).", "pydefect, finite-size charge corrections, 5 runs: 2 s each on 4 vCPUs (AMD EPYC), summing to 10 s.", "Its runs, timed or not, include those on the perfect crystal, and the semilocal search for the defect's structures."]}}